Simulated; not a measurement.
{"formula": "BaAs2", "space_group": "P2_1/c", "property": "refractive index and optical absorption", "method": {"name": "r²SCAN+rVV10 by independent particles, moved to HSE06's gap, without excitons, local fields, phonons or spin–orbit coupling", "program": "dft", "known_error": "In our tests on 54 crystals with direct gaps over 1.2 eV, it missed the refractive index measured below the gap by 3% on average, while Abbe numbers were about a quarter too high, and absorption near the edge was often only half the measured."}, "caution": "The crystal's structure or ground state is in some doubt; see the notes after the results.", "values": {"refractive_index_at_long_wavelengths": 3.28, "electronic_permittivity": 10.7, "refractive_index_at_589_nm": 3.77, "refractive_index_at_589_nm_by_polarisation": {"nearly perpendicular to the bc plane": 3.32, "along b": 3.94, "at 6° from c": 4.03}, "birefringence_at_long_wavelengths": 0.532, "birefringence_at_589_nm": 0.711, "abbe_number": null, "onset_of_direct_absorption_at_1_per_μm_eV": 1.31, "onset_above_band_gap_eV": 0.4, "onset_of_direct_absorption_at_10_per_μm_eV": 1.72, "direct_absorption_at_589_nm_per_μm": 19, "efficiency_of_an_ideal_solar_cell_0.5_μm_thick_by_direct_absorption_percent": 22.6}, "structure": {"cell": {"a": 6.603, "b": 12.655, "c": 8.099, "beta": 127.42}, "sites": [["Ba", "2a", 0, 0, 0], ["Ba", "4e", 0.2779, 0.1679, 0.6729], ["As", "4e", 0.1598, 0.7011, 0.3409], ["As", "4e", 0.3217, 0.6195, 0.9584], ["As", "4e", 0.4427, 0.5959, 0.3134]], "relaxed_in": "r²SCAN+rVV10", "starting_structure": "a guess, made by putting other elements into another crystal's structure, and relaxing or resizing it with learned potentials"}, "ground_state": {"method": "r²SCAN+rVV10", "program": "dft", "energy_above_hull_meV_per_atom": 1, "magnetic_order": "none"}, "notes_on_the_results": {"notes": ["Every transition is moved up by 0.33 eV, which makes the least direct gap 1.03 eV, as in HSE06. The band gap in HSE06 is 0.92 eV, and without phonons nothing is absorbed between the two.", "The transition across r²SCAN+rVV10's least direct gap, at Γ, is weak: its Kane energy 2|p|²/m is 0.34 eV, as a mean over polarisations. That is summed over the 2 transitions within about 0.03 eV of the lowest. The first transition at that point whose mean Kane energy is 1 eV or more lies 1.18 eV higher.", "Some polarisation reaches 1 per μm at 1.07 eV, and at 1.43 eV all of them do, a spread of 0.36 eV. The first polarisation lies along b and the last at 49° from a, 90° apart.", "Up to 8 eV, the mean ε₂, smoothed by 0.1 eV, has peaks of 12 at 3.3 eV and 9.5 at 5.8 eV.", "Light of 589 nm lies above the direct gap, so the index there is the real part of a complex one, which we haven't tested and which can change fast with the wavelength. The mean index doesn't rise from 656 nm to 486, where it is 3.94 and 3.86, so it has no Abbe number.", "Sunlight (AM1.5G) offers 52.1 mA/cm² above the band gap of 0.92 eV, of which a film 500 nm thick on a mirror, with no reflection at its front, absorbs 39.5 by direct transitions. With only the radiative loss of a perfect absorber with that gap, a film's efficiency would be 22.6%.", "The onsets share the error of HSE06's gap. In our tests on 27 semiconductors to which it gave under 1 eV, HSE06 missed the measured gap by 0.2 eV on average.", "The remaining notes are on the crystal's structure and ground state.", "At its size, the gap in r²SCAN+rVV10 is typically 20 to 40% too narrow, by our tests, and can be under half the real one."]}, "run_times": {"this_property": ["HSE06 single point with band energies (18 atoms, 32 k-points, bands at 3 k-points): 37 s on 32 vCPUs (AMD EPYC).", "r²SCAN+rVV10 single point with independent-particle optics (18 atoms, 72 k-points, 245 bands, k·p interpolation between the k-points): 70 s on 16 vCPUs (AMD EPYC).", "r²SCAN+rVV10 single point with independent-particle optics (18 atoms, 72 k-points, 1 k-point for the optics, 59 empty bands): 38 s on 16 vCPUs (AMD EPYC).", "Together these used 49 vCPU-minutes."]}}